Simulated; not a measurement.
{"formula": "KYO2", "space_group": "R-3m", "property": "electric field gradients and quadrupole couplings", "method": {"name": "r²SCAN", "program": "dft", "known_error": "In our tests on 74 crystals, 83 quadrupole couplings of various elements lay typically 10% from the measured ones, and within 25% four times in five, though small ones can be far off."}, "notes": ["The gradients are for atoms at rest. Vzz is the tensor's principal value of largest size. A coupling is the size of eQVzz/h, for the isotope's tabulated quadrupole moment Q (Stone, IAEA, INDC(NDS)-0833, 2021).", "The remaining notes are on the crystal's structure and ground state.", "The gap in r²SCAN is typically 20 to 30% too narrow, by our tests."], "values": {"sites": {"K": {"Vzz_1e21_V_per_m2": -4.04, "asymmetry": 0.0, "Vzz_axis": "along c", "isotope": "39K", "quadrupole_coupling_size_MHz": 5.88, "highest_NQR_line_MHz": 2.94}, "Y": {"Vzz_1e21_V_per_m2": 8.38, "asymmetry": 0.0}, "O": {"Vzz_1e21_V_per_m2": 0.31, "asymmetry": 0.0, "isotope": "17O", "quadrupole_coupling_size_MHz": 0.189, "highest_NQR_line_MHz": 0.057}}}, "structure": {"cell": {"a": 3.456, "c": 18.581}, "sites": [["K", "3a", 0, 0, 0], ["Y", "3b", 0, 0, 0.5], ["O", "6c", 0, 0, 0.2288]], "relaxed_in": "r²SCAN", "starting_structure": "a calculated one from the Materials Project"}, "ground_state": {"method": "r²SCAN", "program": "dft", "energy_above_hull_meV_per_atom": 0, "magnetic_order": "none"}, "run_times": {"this_property": ["r²SCAN single point with electric field gradients (4 atoms, 578 k-points): 4 s on 4 vCPUs (AMD EPYC)."]}}